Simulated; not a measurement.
{"property": "XPS core-level shifts at a defect", "host": "diamond", "formula": "C", "space_group": "Fd-3m", "defect": "As on a site of C next to a vacancy of C", "symbol": "As_C–v_C(-1)", "charge": -1, "series": ["Core-level shifts of As in diamond", "Core-level shifts of the host's atoms around a guest on a site of C next to a vacancy of C in diamond"], "method": "Every value is calculated by DFT, and not measured, in the plane-wave PAW program VASP 6.6.1. The cell has 216 sites, on a lattice from r²SCAN in our DFT code, with one mean-value k-point, a cutoff of 410 eV and the PAW files As_GW and C. The start is the lowest state of this charge in an earlier search of many sites, shapes and spins, in r²SCAN and HSE06. Its relaxation is in the meta-GGA r²SCAN, as a closed shell. That state's bonds, charges and core levels are used to choose at most three atoms, within 5.5 Å of the defect. On that structure, r²SCAN, the screened hybrid HSE06 and the GGA PBEsol give each one's binding energy as the difference of two total energies (ΔSCF), without and with a whole core hole. Its electron leaves the cell, the valence electrons relax, and the atoms and the other core electrons are held. The hole has no spin, and there is no spin–orbit coupling. Such an energy holds a constant of the PAW file, so only its shift is given, from a reference in the same supercell. Our own code aligns each cell with the perfect one by its far atoms' core levels, and takes out the potential of a charged defect's images, as Kumagai and Oba's point charges (Phys. Rev. B 89, 195205) in the crystal's calculated static permittivity. The warm-ups start from neutral atoms' density, which in a charged cell draws a harmless warning from VASP's mixer (BRMIX).", "definitions": "A positive shift is to a higher binding energy. It's that between two peaks of one sample, with one Fermi level, in the limit of few defects. A defect that moves the Fermi level also moves all the peaks together, which isn't counted. A charged defect's own potential is counted, with no screening by free carriers or by a nearby defect of the other sign. The initial-state part is from the Kohn–Sham core level in the ground state, and the screening part is the rest, which is negative where the electrons screen the hole better than at the reference. The final state is the one that an SCF with a closed shell reached, and there are no satellites, widths or intensities. Few atoms lie beside a dilute defect, so a shift doesn't show that its peak could be seen. A small v is a vacancy.", "lab_check": "This method missed its lab check, whose mark was a mean miss of 25%. On 36 shifts of a host's atom with one or two known bonds changed, r²SCAN's mean miss was 0.63 eV, or 56% of the measured shifts' mean size (59% in HSE06 and 52% in PBEsol). Of the 34 that were measured at 0.3 eV or more, it gave 33 the right sign and 1 almost no shift, but it gave the smaller shift of Si–H in silicon the wrong sign. All are lines of O, C, Si, Ge or As, so no metal's line was checked, and none was measured at a lone defect in a bulk crystal. They are of the same bond at a surface, at an interface or in a film, where its strain, screening and charge differ. Our shift was too large in 13 of the 14 where our defect was charged (mostly O–H), and too small in 15 of the 22 where it was neutral. On 6 shifts between two forms of a guest, mostly in heavily doped or implanted samples, r²SCAN's mean miss was 2.55 eV (89%), with every sign right. Most of that miss is from two shifts in SiO₂ between forms of opposite charge, which it made about 2.5 times too large.", "known_error": "In our tests in r²SCAN, a cell about twice as large moved 35 shifts at 16 charged defects by a mean 0.02 eV (1.5% of their mean size) and at most 0.08, and 12 shifts at 6 neutral ones by a mean 0.04 eV (6%) and at most 0.15, at a deep defect in silicon. A cutoff of 600 eV with harder PAW files for the light elements moved 20 shifts by a mean 0.01 eV (0.7%). Like atoms' core levels in the perfect cells differ by up to 0.04 eV, and mostly by under 0.01, so a shift of under 0.1 eV means little. Searching 61 defects again, with three times the random moves, found a lower state at 7 of their 183 stable charges (4%).", "notes": ["With one k-point, atoms that should be alike beside a deep defect in silicon can differ in their places and shifts, and the most shifted of them is the one given. This host has shown the same error.", "This PAW file for As freezes the shallow 3d shell that holds the hole, which can put its shifts off, above all beside O or F. "], "lines": [{"line": "As 3d", "atom": "As1", "which": "the defect's own As", "neighbours_in_r²SCAN": "6 C at 1.99 Å", "against": "the line of As_C(+1) in the same crystal", "shift_eV": {"r²SCAN": -3.18, "HSE06": -3.18, "PBEsol": -3.19}, "agreement_between_methods": "The three methods agree on the sign. They span 0.01 eV, or 0% of their mean size.", "parts_in_r²SCAN_eV": {"initial_state": -2.79, "screening": -0.39}, "alignment_and_images_included_in_r²SCAN_eV": -1.34, "reference_sites_in_r²SCAN": [{"neighbours": "4 C at 1.77 Å"}]}, {"line": "C 1s", "atom": "C7", "which": "the C whose bonds the defect changes most, or one of several such, which is on or near a site of its own, 2.0 Å from the nearest part of the defect", "neighbours_in_r²SCAN": "3 C at 1.51 to 1.55 Å and 1 As at 1.99 Å", "against": "the line of C in the perfect crystal", "shift_eV": {"r²SCAN": -2.26, "HSE06": -2.3, "PBEsol": -2.22}, "agreement_between_methods": "The three methods agree on the sign. They span 0.08 eV, or 4% of their mean size.", "parts_in_r²SCAN_eV": {"initial_state": -1.93, "screening": -0.33}, "alignment_and_images_included_in_r²SCAN_eV": -0.59, "reference_sites_in_r²SCAN": [{"neighbours": "4 C at 1.54 Å"}]}], "structure_in_r²SCAN": {"shape": "One As lies about midway between a 4-fold site of C and a 4-fold site of C, both empty, with 6 C at 1.99 Å.", "largest_force_eV_per_Å": 0.01, "triplet_above_the_closed_shell_at_this_structure_and_k_point_eV": 3.54, "nearest_and_most_shifted_atoms": {"columns": "atom, x, y and z (Å from the defect's middle), and initial-state shift (eV; As 3d and C 1s) from its own site in the perfect crystal, or for one of the defect's own atoms from its reference", "rows": ["As1 0.000 0.000 0.000 -2.79", "C2 1.349 1.349 -0.575 -1.93", "C3 -1.348 -1.349 0.575 -1.93", "C4 1.349 -0.575 1.349 -1.93", "C5 -1.348 0.575 -1.349 -1.93", "C6 -0.574 1.350 1.350 -1.93", "C7 0.574 -1.350 -1.350 -1.93", "C8 -1.386 2.261 0.456 -0.93", "C9 -1.386 0.456 2.261 -0.93", "C10 -2.260 1.386 -0.456 -0.93", "C11 1.386 -2.260 -0.456 -0.93", "C12 1.386 -0.456 -2.260 -0.93", "C13 -2.260 -0.456 1.386 -0.93", "C14 2.261 0.456 -1.386 -0.93", "C15 2.261 -1.386 0.456 -0.93", "C16 -0.456 1.387 -2.261 -0.93", "C17 0.456 2.261 -1.387 -0.93", "C18 0.456 -1.387 2.261 -0.93"]}, "references": {"As_C(+1)": "One As lies on a 4-fold site of C, with 4 C at 1.77 Å."}, "primitive_cell_Å": ["0.0000 1.7799 -1.7799", "-1.7799 -1.7799 0.0000", "0.0000 1.7799 1.7799"], "supercell_matrix": [[-3, 0, 3], [-3, 0, -3], [-3, -6, -3]], "nearest_image_Å": 10.7}, "run_times": ["r²SCAN relaxation in VASP, with core levels and a triplet's single point, 2 runs (215 to 216 atoms): 177 to 234 s each on 16 vCPUs (AMD EPYC, Intel Xeon).", "r²SCAN relaxation of the perfect cell in VASP, with core levels and Bader charges (216 atoms): 156 s on 16 vCPUs (AMD EPYC).", "r²SCAN single point in VASP, and its Bader charges in critic2 (216 atoms): 141 s on 16 vCPUs (AMD EPYC).", "r²SCAN single points without a core hole and with each, in VASP, from a semilocal warm-up, 3 runs (215 to 216 atoms): 105 to 318 s each on 16 vCPUs (AMD EPYC).", "HSE06 single point without a core hole, in VASP, from a semilocal warm-up, 3 runs (215 to 216 atoms): 302 to 424 s each on 16 vCPUs (AMD EPYC, Intel Xeon).", "HSE06 single point with a core hole, in VASP, from a semilocal warm-up, 4 runs (215 to 216 atoms): 319 to 508 s each on 16 vCPUs (AMD EPYC).", "PBEsol single points without a core hole and with each, in VASP, from a semilocal warm-up, 3 runs (215 to 216 atoms): 128 to 156 s each on 16 vCPUs (AMD EPYC).", "PBEsol single point without a core hole, in VASP, from a semilocal warm-up (216 atoms): 80 s on 16 vCPUs (AMD EPYC)."]}